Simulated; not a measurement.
{"formula": "C12H25NO13", "space_group": "P1", "property": "effective masses", "method": {"name": "r²SCAN+rVV10 without spin–orbit coupling or phonons, as the bare bands' conductivity masses, averaged over each edge's carriers at 300 K", "program": "The DFT code and BoltzTraP2 26.3.1"}, "notes": ["A carrier's mass is the harmonic mean over directions.", "The distance to the next band is the least at one k-point, among the states within 0.1 eV of the edge.", "A density-of-states mass gives the effective density of states at 300 K, and can lie under the conductivity mass where a band isn't parabolic.", "Values are capped at 50 mₑ. A heavier mass is only rough, and the interpolation's noise can make it far too light.", "Coordinates of k are in the reciprocal axes of the conventional cell.", "The remaining notes are on the crystal's structure and ground state.", "In a crystal of molecules, the gap in r²SCAN+rVV10 was typically 35 to 45% narrower than by G₀W₀ in our tests."], "structure": {"cell": {"a": 6.841, "b": 7.597, "c": 8.575, "alpha": 79, "beta": 72.21, "gamma": 67.59}, "sites": [["C", "1a", 0, 0, 0], ["C", "1a", 0.0145, 0.7992, 0.0746], ["C", "1a", 0.1044, 0.3586, 0.4402], ["C", "1a", 0.2043, 0.1994, 0.5612], ["C", "1a", 0.4251, 0.9042, 0.458], ["C", "1a", 0.4465, 0.1691, 0.5489], ["C", "1a", 0.4449, 0.6972, 0.4767], ["C", "1a", 0.5571, 0.9538, 0.5456], ["C", "1a", 0.7238, 0.3662, 0.8964], ["C", "1a", 0.815, 0.3489, 0.0424], ["C", "1a", 0.8583, 0.1471, 0.1261], ["C", "1a", 0.8808, 0.2147, 0.7789], ["H", "1a", 0.1138, 0.4925, 0.4612], ["H", "1a", 0.1625, 0.0105, 0.9543], ["H", "1a", 0.158, 0.2338, 0.2468], ["H", "1a", 0.2224, 0.5513, 0.1589], ["H", "1a", 0.2296, 0.6627, 0.6824], ["H", "1a", 0.3305, 0.7362, 0.0754], ["H", "1a", 0.3417, 0.679, 0.4099], ["H", "1a", 0.4409, 0.3696, 0.6662], ["H", "1a", 0.4869, 0.0556, 0.9029], ["H", "1a", 0.4749, 0.944, 0.3255], ["H", "1a", 0.5131, 0.2393, 0.4315], ["H", "1a", 0.531, 0.8908, 0.6733], ["H", "1a", 0.6143, 0.6144, 0.4204], ["H", "1a", 0.5682, 0.3397, 0.9423], ["H", "1a", 0.614, 0.9085, 0.0215], ["H", "1a", 0.5742, 0.5857, 0.7595], ["H", "1a", 0.7313, 0.5756, 0.1511], ["H", "1a", 0.6997, 0.1267, 0.1799], ["H", "1a", 0.8646, 0.835, 0.5505], ["H", "1a", 0.8142, 0.215, 0.6784], ["H", "1a", 0.8746, 0.6595, 0.766], ["H", "1a", 0.9122, 0.0413, 0.3404], ["H", "1a", 0.9313, 0.3775, 0.4621], ["H", "1a", 0.9264, 0.8451, 0.776], ["H", "1a", 0.9706, 0.376, 0.9973], ["O", "1a", 0.0825, 0.2422, 0.7234], ["O", "1a", 0.2188, 0.3172, 0.2761], ["O", "1a", 0.204, 0.0232, 0.526], ["O", "1a", 0.3922, 0.6201, 0.6439], ["O", "1a", 0.4699, 0.9677, 0.9998], ["O", "1a", 0.4788, 0.2305, 0.6811], ["O", "1a", 0.6654, 0.4804, 0.1568], ["O", "1a", 0.6891, 0.5525, 0.8171], ["O", "1a", 0.7828, 0.8925, 0.4654], ["O", "1a", 0.8522, 0.7504, 0.1014], ["O", "1a", 0.9011, 0.0326, 0.8672], ["O", "1a", 0.9651, 0.1256, 0.2491], ["O", "1a", 0.9682, 0.737, 0.7106], ["N", "1a", 0.2033, 0.6877, 0.1064]], "relaxed_in": "r²SCAN+rVV10", "starting_structure": "a measured one from the Crystallography Open Database"}, "values": {"electron_mass_mₑ": "over 50", "electron_masses_by_direction_mₑ": {"at 9° from b": 29, "at 12° from the normal to the bc plane": "over 50", "at 7° from the normal to the ab plane": "over 50"}, "electron_density_of_states_mass_mₑ": 17, "effective_density_of_conduction_states_at_300_K_per_cm3": 1.8e+21, "conduction_bottom_at": "zone-boundary point k = (0, 0.5, 0.5)", "distance_to_the_next_conduction_band_eV": 0.86, "hole_mass_mₑ": 7.8, "hole_masses_by_direction_mₑ": {"at 8° from [1−10]": 3.6, "at 2° from [110]": 14, "normal to the ab plane": 31}, "hole_density_of_states_mass_mₑ": 6.9, "effective_density_of_valence_states_at_300_K_per_cm3": 4.6e+20, "valence_top_at": "zone-boundary point k = (0, 0, 0.5)", "distance_to_the_next_valence_band_eV": 0.24}, "ground_state": {"method": "r²SCAN+rVV10", "program": "dft", "energy_above_hull_meV_per_atom": 193, "magnetic_order": "none"}, "notes_on_the_results": {"notes": ["Electrons, whose edge lies at the zone-boundary point k = (0, 0.5, 0.5): 29.0 mₑ at 9° from b, 110 at 12° from the normal to the bc plane and 380 at 7° from the normal to the ab plane, with a harmonic mean of 65. Their density-of-states mass, with all bands and valleys, is 17.2 mₑ. At the edge's own wavevector, the next band lies 1.02 eV higher. Among the states within 0.1 eV of the edge, that vertical distance falls to about 0.86 eV."], "on_the_method": {"known_error": "We have no test on crystals of molecules or on bands as narrow as its electrons' and holes', whose masses depend strongly on the functional, and whose real carriers often hop as small polarons."}}, "run_times": {"this_property": ["r²SCAN+rVV10 single point with band energies, 4 runs (51 atoms, 36 k-points): from 25 s (bands at 74 k-points) to 62 s (bands at 320 k-points) on 16 vCPUs (AMD EPYC), summing to 3.3 min.", "BoltzTraP2, band interpolation and Boltzmann transport (51 atoms, 4 bands, 305 irreducible k-points): 3 s on 4 vCPUs (AMD EPYC).", "Together these used 52 vCPU-minutes."]}}